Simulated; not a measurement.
{"material": "Zr₂Ag on β-Ga₂O₃(100)", "family": "contacts to zinc oxide and gallium oxide", "design": {"semiconductor": "beta-Ga2O3", "face": "(100)", "contact": "Zr2Ag"}, "name": "Zr₂Ag on β-Ga₂O₃(100)", "semiconductor": "beta-Ga2O3", "semiconductor_face": "(100)", "contact": "Zr2Ag", "contact_structure": "relaxed from COD 1509570", "contact_space_group": "I4/mmm", "spin": "none, so any magnetic order is left out", "terminating_element": null, "segregated_element": null, "method": "Periodic cells of alternating semiconductor and contact, each with two interfaces and its own orientation of the contact, which takes the strain. The learned potential PET-MAD chose each cell's endings and arrangement. The DFT code then relaxed all but the semiconductor's middle in r²SCAN (PAW, 480 eV). A barrier joins r²SCAN's Fermi level to the bulk's HSE06 band edges through the electrostatic potential in that middle. It and the interface energy are means of the cell's two interfaces. The interface energy is against the bulk semiconductor and the strained contact, whose strain energy is the learned potential's, at the chemical potentials given, which are in the middle of any range that is left free, and against the pure element for any added atoms. That with no reservoir has each cell at the potentials that favour it least, of those that the two crystals allow. A relaxation has settled once its forces are under 0.12 eV/Å and the next step promises under 0.03 eV, or once they are under 0.35 eV/Å and two steps have gained under 0.03 eV.", "check_against_measurements": {"summary": "This method failed its comparison with measurements on such contacts. Against published electron barriers of 28 contacts on ZnO and β-Ga₂O₃, it was 0.57 eV off (root mean square), and 0.28 eV too low on average. The difference between two contacts was 0.75 eV off, which is worse than the 0.25 eV of predicting none, as it makes barriers vary with the metal far more than measured ones do. Compounds and interface energies are unchecked. That comparison came before the search was made to favour stoichiometric faces, and a rerun of most of its cases was still worse than predicting none. The calculated gaps of ZnO and β-Ga₂O₃ are only 2.50 and 4.19 eV, against a measured 3.35 (as quoted in Allen's thesis, University of Canterbury, 2008) and 4.88 (as quoted by Mock et al., Physical Review B 96, 245205, 2017), so hole barriers are probably too low. So these values are this method's, and aren't known to be a real contact's.", "properties": {}}, "notes": ["every interface is clean and at 0 K; the search lets the outer 3 to 4 Å of each crystal mix, which for a reactive metal can take up most or all of the contact, as that may be only 11 Å thick", "the search is short and can miss the lowest arrangement, and the barriers have no image lowering or band bending", "the k-mesh is shifted to leave out the zone's centre, so states at a band's very edge aren't sampled; a negative barrier means that the Fermi level lies in the band, and its size is rough", "in choosing the cells, any more or less O than a stoichiometric face has was priced at whichever end of the semiconductor's range of chemical potentials favours it least"], "caution": "Some of these results are doubtful; see the notes after them.", "electron_barrier_eV": -0.11, "hole_barrier_eV": 4.3, "hse06_band_gap_eV": 4.19, "interface_energy_J_per_m2": -4.43, "interface_energy_with_no_reservoir_J_per_m2": -3.41, "values_are": "means over the cells", "cells_without_a_result": 0, "barrier_standard_error_eV": 0.19, "barrier_standard_error_is": "from the 0.27 eV by which such a contact's cells usually scatter", "chemical_potentials_against_the_elements_eV": {"Ga": -2.61, "O": -1.74, "Zr": -0.08, "Ag": -0.16}, "cells": [{"contact_face": "(101)", "contact_strains_percent": [-6.8, -6.8], "area_angstrom2": 70.6, "formula": "Ag15Ga72O112Zr39", "electron_barrier_eV": -0.13, "hole_barrier_eV": 4.32, "interface_energy_J_per_m2": -4.32, "rough_electron_barriers_at_the_semiconductors_upper_and_lower_faces_from_the_field_in_its_middle_eV": [-0.22, -0.05], "k_mesh": [4, 2, 1], "largest_force_eV_per_angstrom": 0.114, "relaxation_settled": true, "thickest_mixed_layer_angstrom": 3.8, "contact_atoms": 54, "contact_atoms_over_3.6_angstrom_from_the_semiconductors": 18, "structure_from_the_learned_potential": {"lattice_angstrom": [[6.077, 0.0, 0.0], [0.0, 11.616, 0.0], [1.626, -2.042, 43.749]], "species": ["Ga", "Zr", "Zr", "Zr", "Ag", "Ga", "Ag", "Ga", "Ag", "Ga", "Zr", "Zr", "Zr", "Zr", "O", "Zr", "Zr", "O", "O", "O", "O", "O", "O", "O", "O", "O", "O", "O", "O", "O", "O", "O", "Ga", "Ga", "Ga", "Ga", "Ga", "Ga", "Ga", "Ga", "O", "O", "O", "O", "O", "O", "O", "O", "Ga", "Ga", "Ga", "Ga", "Ga", "Ga", "Ga", "Ga", "O", "O", "O", "O", "O", "O", "O", "O", "O", "O", "O", "O", "O", "O", "O", "O", "Ga", "Ga", "Ga", "Ga", "Ga", "Ga", "Ga", "Ga", "O", "O", "O", "O", "O", "O", "O", "O", "Ga", "Ga", "Ga", "Ga", "Ga", "Ga", "Ga", "Ga", "O", "O", "O", "O", "O", "O", "O", "O", "O", "O", "O", "O", "O", "O", "O", "O", "Ga", "Ga", "Ga", "Ga", "Ga", "Ga", "Ga", "Ga", "O", "O", "O", "O", "O", "O", "O", "O", "Ga", "Ga", "Ga", "Ga", "Ga", "Ga", "Ga", "Ga", "O", "O", "O", "O", "O", "O", "O", "O", "O", "O", "O", "O", "O", "O", "O", "O", "Ga", "Ga", "Ga", "Ga", "Ga", "Ga", "Ga", "Ga", "O", "O", "O", "O", "O", "O", "O", "O", "Ga", "Ga", "Ga", "Ga", "Ga", "Ga", "Ga", "Ga", "O", "O", "O", "O", "O", "O", "O", "O", "O", "O", "O", "O", "Zr", "Zr", "Zr", "Zr", "O", "O", "O", "O", "Zr", "Zr", "Ga", "Ga", "Ga", "Ga", "Zr", "Zr", "Zr", "Zr", "Ag", "Ag", "Ag", "Ag", "Zr", "Zr", "Zr", "Zr", "Zr", "Zr", "Zr", "Zr", "Ag", "Ag", "Ag", "Ag", "Zr", "Zr", "Zr", "Zr", "Zr", "Zr", "Zr", "Zr", "Ag", "Ag", "Ag", "Ag", "Zr", "Zr", "Zr", "Zr"], "cartesian_positions_angstrom": [[2.135, 8.65, -16.693], [5.255, 8.692, -16.438], [0.702, 3.504, -16.651], [3.754, 3.673, -16.92], [0.757, 11.061, -16.128], [5.308, 5.949, -15.91], [2.234, 5.95, -15.894], [3.6, 10.888, -16.175], [5.049, 1.521, -15.364], [2.433, 1.505, -15.907], [4.59, 7.286, -13.441], [4.571, 4.068, -13.608], [1.47, 1.489, -13.352], [1.529, 9.868, -13.537], [3.258, 5.736, -13.15], [1.513, 4.763, -13.112], [4.558, 10.522, -13.311], [5.848, 5.705, -12.985], [0.213, -0.116, -13.027], [0.136, 3.041, -12.791], [5.966, 8.806, -12.861], [2.879, 3.051, -12.873], [3.185, 8.794, -12.945], [2.797, 11.49, -13.057], [4.537, 4.208, -11.052], [4.556, 7.416, -11.079], [1.535, 4.312, -10.98], [1.522, 1.609, -11.062], [1.526, 9.998, -11.091], [1.538, 7.422, -10.987], [4.55, 1.621, -10.969], [4.542, 10.096, -11.071], [6.02, 2.886, -10.787], [3.071, 2.886, -10.803], [3.028, 8.69, -10.82], [6.105, 8.682, -10.825], [1.52, -0.022, -10.083], [4.558, 5.805, -10.08], [1.527, 5.891, -9.948], [4.55, 0.04, -10.01], [0.021, 0.03, -9.043], [3.01, 0.031, -9.032], [3.077, 5.869, -9.006], [6.045, 5.859, -9.016], [0.004, 2.917, -8.905], [3.031, 2.912, -8.909], [3.044, 8.719, -8.922], [6.075, 8.721, -8.931], [4.553, 2.931, -7.841], [1.52, 2.932, -7.838], [1.52, 8.743, -7.855], [4.561, 8.733, -7.853], [0.002, 11.557, -7.049], [3.034, 11.557, -7.045], [3.049, 5.754, -7.034], [6.069, 5.755, -7.037], [4.558, 10.357, -7.036], [1.52, 4.561, -7.028], [1.519, 10.352, -7.012], [4.56, 4.54, -6.995], [4.559, 1.334, -6.918], [1.521, 7.15, -6.922], [1.516, 1.339, -6.908], [4.56, 7.155, -6.897], [0.003, 5.96, -5.073], [-0.002, 0.152, -5.08], [3.038, 5.961, -5.072], [3.041, 0.153, -5.077], [0.0, 8.578, -4.931], [0.0, 2.77, -4.931], [3.038, 8.578, -4.931], [3.038, 2.77, -4.931], [1.519, 7.369, -4.864], [1.519, 1.561, -4.864], [4.557, 7.369, -4.864], [4.557, 1.561, -4.864], [0.0, 4.38, -4.054], [0.0, 10.188, -4.054], [3.038, 4.38, -4.054], [3.038, 10.188, -4.054], [1.519, 4.423, -3.02], [1.519, 10.231, -3.02], [4.557, 4.423, -3.02], [4.557, 10.231, -3.02], [1.519, 7.234, -2.931], [1.519, 1.426, -2.931], [4.557, 7.234, -2.931], [4.557, 1.426, -2.931], [3.038, 7.276, -1.897], [3.038, 1.469, -1.897], [0.0, 7.276, -1.897], [0.0, 1.469, -1.897], [1.519, 4.288, -1.087], [1.519, 10.096, -1.087], [4.557, 4.288, -1.087], [4.557, 10.096, -1.087], [3.038, 3.079, -1.02], [3.038, 8.886, -1.02], [0.0, 3.079, -1.02], [0.0, 8.886, -1.02], [3.038, 5.69, -0.913], [3.038, 11.498, -0.913], [0.0, 5.69, -0.913], [0.0, 11.498, -0.913], [1.519, 4.504, 0.913], [1.519, 10.312, 0.913], [4.557, 4.504, 0.913], [4.557, 10.312, 0.913], [1.519, 7.116, 1.02], [1.519, 1.308, 1.02], [4.557, 7.116, 1.02], [4.557, 1.308, 1.02], [3.038, 5.907, 1.087], [3.038, 0.099, 1.087], [0.0, 5.907, 1.087], [0.0, 0.099, 1.087], [1.519, 2.918, 1.897], [1.519, 8.726, 1.897], [4.557, 2.918, 1.897], [4.557, 8.726, 1.897], [3.038, 2.961, 2.931], [3.038, 8.769, 2.931], [0.0, 2.961, 2.931], [0.0, 8.769, 2.931], [3.038, 5.772, 3.02], [3.038, 11.58, 3.02], [0.0, 5.772, 3.02], [0.0, 11.58, 3.02], [4.557, 5.814, 4.054], [4.557, 0.006, 4.054], [1.519, 5.814, 4.054], [1.519, 0.006, 4.054], [3.038, 2.826, 4.864], [3.038, 8.634, 4.864], [0.0, 2.826, 4.864], [0.0, 8.634, 4.864], [4.557, 1.616, 4.931], [4.557, 7.424, 4.931], [1.519, 1.616, 4.931], [1.519, 7.424, 4.931], [4.557, 4.234, 5.079], [4.56, 10.042, 5.077], [1.518, 4.234, 5.077], [1.52, 10.042, 5.076], [3.038, 8.849, 6.907], [-0.002, 3.044, 6.907], [3.039, 3.045, 6.92], [6.073, 8.855, 6.92], [0.008, 11.451, 7.018], [3.027, 5.645, 7.019], [3.045, 11.466, 7.011], [6.066, 5.656, 7.015], [1.506, 4.445, 7.039], [1.529, 10.253, 7.037], [4.558, 10.256, 7.042], [4.551, 4.446, 7.044], [3.014, 7.265, 7.846], [0.024, 1.457, 7.844], [3.048, 1.46, 7.86], [6.066, 7.268, 7.861], [4.528, 7.272, 8.92], [4.586, 1.462, 8.918], [1.511, 7.274, 8.938], [1.525, 1.466, 8.938], [1.487, 4.342, 9.009], [1.549, 10.148, 9.006], [4.547, 10.162, 9.019], [4.566, 4.352, 9.022], [3.021, 4.341, 10.0], [0.015, 10.145, 9.995], [6.071, 4.414, 10.057], [3.043, 10.223, 10.054], [4.562, 7.317, 10.796], [4.546, 1.51, 10.794], [1.465, 7.311, 10.842], [1.57, 1.505, 10.842], [3.054, 2.764, 10.961], [6.058, 8.57, 10.955], [0.069, 0.069, 11.062], [2.97, 5.88, 11.065], [3.015, 8.655, 11.096], [0.019, 2.841, 11.095], [6.046, 5.946, 11.131], [3.063, 0.14, 11.128], [4.375, 7.21, 12.732], [4.742, 1.396, 12.73], [1.569, 7.268, 12.85], [1.464, 1.456, 12.861], [3.089, 8.73, 13.415], [6.019, 2.92, 13.418], [2.919, 5.654, 13.358], [0.116, 11.449, 13.338], [4.544, 10.247, 13.488], [4.567, 4.438, 13.492], [1.183, 4.565, 13.581], [1.861, 10.386, 13.602], [3.174, 0.441, 13.608], [5.939, 6.237, 13.601], [3.636, 7.287, 15.76], [5.507, 1.444, 15.773], [2.367, 1.707, 15.948], [0.746, 7.543, 15.896], [4.98, 9.977, 15.85], [4.155, 4.159, 15.843], [1.124, 4.37, 15.946], [1.946, 10.199, 15.962], [3.799, 0.282, 17.796], [5.345, 6.129, 17.693], [0.702, 0.294, 17.856], [2.353, 6.13, 17.794], [3.757, 8.639, 18.463], [5.382, 2.835, 18.443], [0.721, 8.652, 18.539], [2.338, 2.852, 18.558], [3.854, 5.049, 19.98], [5.31, 10.765, 20.078], [0.783, 5.059, 19.958], [2.263, 10.787, 20.044], [3.843, 1.641, 20.653], [5.328, 7.494, 20.705], [0.751, 1.647, 20.649], [2.282, 7.483, 20.694], [3.792, 9.29, 22.365], [5.343, 3.559, 22.285], [0.757, 9.27, 22.529], [2.299, 3.578, 22.241], [3.811, 6.129, 23.073], [5.325, 0.265, 23.053], [0.769, 6.119, 23.081], [2.268, 0.262, 23.023], [3.773, 2.238, 24.54], [5.307, 7.871, 24.986], [0.834, 2.215, 24.549], [2.241, 7.866, 24.948], [3.773, 10.433, 25.248], [5.346, 4.722, 25.387], [0.721, 10.512, 25.509], [2.295, 4.641, 25.438]]}, "structure_relaxed_in_r2scan": {"lattice_angstrom": [[6.077, 0.0, 0.0], [0.0, 11.616, 0.0], [1.716, -2.224, 43.758]], "species": ["Ga", "Zr", "Zr", "Zr", "Ag", "Ga", "Ag", "Ga", "Ag", "Ga", "Zr", "Zr", "Zr", "Zr", "O", "Zr", "Zr", "O", "O", "O", "O", "O", "O", "O", "O", "O", "O", "O", "O", "O", "O", "O", "Ga", "Ga", "Ga", "Ga", "Ga", "Ga", "Ga", "Ga", "O", "O", "O", "O", "O", "O", "O", "O", "Ga", "Ga", "Ga", "Ga", "Ga", "Ga", "Ga", "Ga", "O", "O", "O", "O", "O", "O", "O", "O", "O", "O", "O", "O", "O", "O", "O", "O", "Ga", "Ga", "Ga", "Ga", "Ga", "Ga", "Ga", "Ga", "O", "O", "O", "O", "O", "O", "O", "O", "Ga", "Ga", "Ga", "Ga", "Ga", "Ga", "Ga", "Ga", "O", "O", "O", "O", "O", "O", "O", "O", "O", "O", "O", "O", "O", "O", "O", "O", "Ga", "Ga", "Ga", "Ga", "Ga", "Ga", "Ga", "Ga", "O", "O", "O", "O", "O", "O", "O", "O", "Ga", "Ga", "Ga", "Ga", "Ga", "Ga", "Ga", "Ga", "O", "O", "O", "O", "O", "O", "O", "O", "O", "O", "O", "O", "O", "O", "O", "O", "Ga", "Ga", "Ga", "Ga", "Ga", "Ga", "Ga", "Ga", "O", "O", "O", "O", "O", "O", "O", "O", "Ga", "Ga", "Ga", "Ga", "Ga", "Ga", "Ga", "Ga", "O", "O", "O", "O", "O", "O", "O", "O", "O", "O", "O", "O", "Zr", "Zr", "Zr", "Zr", "O", "O", "O", "O", "Zr", "Zr", "Ga", "Ga", "Ga", "Ga", "Zr", "Zr", "Zr", "Zr", "Ag", "Ag", "Ag", "Ag", "Zr", "Zr", "Zr", "Zr", "Zr", "Zr", "Zr", "Zr", "Ag", "Ag", "Ag", "Ag", "Zr", "Zr", "Zr", "Zr", "Zr", "Zr", "Zr", "Zr", "Ag", "Ag", "Ag", "Ag", "Zr", "Zr", "Zr", "Zr"], "cartesian_positions_angstrom": [[1.993, 8.674, -16.921], [5.075, 8.748, -16.426], [0.572, 3.551, -16.432], [3.631, 3.653, -16.886], [0.667, 11.065, -16.089], [5.138, 5.973, -15.934], [2.084, 6.066, -15.914], [3.422, 10.885, -16.165], [4.938, 1.442, -15.337], [2.326, 1.496, -15.96], [4.62, 7.306, -13.444], [4.628, 4.109, -13.646], [1.446, 1.534, -13.4], [1.553, 9.915, -13.518], [3.261, 5.751, -13.172], [1.54, 4.753, -13.105], [4.588, 10.539, -13.369], [5.886, 5.721, -12.968], [0.246, -0.119, -12.952], [0.106, 3.022, -12.694], [6.002, 8.807, -12.796], [2.904, 3.04, -12.833], [3.193, 8.798, -12.871], [2.821, 11.494, -13.042], [4.536, 4.216, -10.949], [4.573, 7.416, -11.003], [1.536, 4.309, -10.928], [1.534, 1.613, -11.001], [1.552, 10.006, -11.011], [1.549, 7.435, -10.906], [4.547, 1.629, -10.879], [4.562, 10.093, -11.014], [6.026, 2.888, -10.771], [3.071, 2.891, -10.817], [3.05, 8.702, -10.832], [6.118, 8.702, -10.821], [1.534, -0.005, -10.068], [4.563, 5.815, -10.039], [1.532, 5.885, -9.931], [4.561, 0.03, -9.992], [0.033, 0.028, -8.992], [3.023, 0.025, -8.98], [3.075, 5.867, -8.947], [6.057, 5.86, -8.958], [0.009, 2.919, -8.86], [3.026, 2.916, -8.872], [3.064, 8.728, -8.889], [6.084, 8.727, -8.89], [4.549, 2.934, -7.843], [1.523, 2.934, -7.824], [1.536, 8.743, -7.858], [4.572, 8.738, -7.841], [0.012, 11.551, -7.047], [3.041, 11.548, -7.042], [3.048, 5.745, -7.024], [6.074, 5.744, -7.027], [4.568, 10.349, -6.966], [1.522, 4.545, -6.951], [1.526, 10.337, -6.951], [4.56, 4.53, -6.936], [4.56, 1.338, -6.877], [1.524, 7.155, -6.874], [1.52, 1.338, -6.863], [4.564, 7.153, -6.858], [0.004, 5.97, -5.032], [0.001, 0.16, -5.038], [3.039, 5.97, -5.032], [3.043, 0.16, -5.038], [0.0, 8.578, -4.931], [0.0, 2.77, -4.931], [3.038, 8.578, -4.931], [3.038, 2.77, -4.931], [1.519, 7.369, -4.864], [1.519, 1.561, -4.864], [4.557, 7.369, -4.864], [4.557, 1.561, -4.864], [0.0, 4.38, -4.054], [0.0, 10.188, -4.054], [3.038, 4.38, -4.054], [3.038, 10.188, -4.054], [1.519, 4.423, -3.02], [1.519, 10.231, -3.02], [4.557, 4.423, -3.02], [4.557, 10.231, -3.02], [1.519, 7.234, -2.931], [1.519, 1.426, -2.931], [4.557, 7.234, -2.931], [4.557, 1.426, -2.931], [3.038, 7.276, -1.897], [3.038, 1.469, -1.897], [0.0, 7.276, -1.897], [0.0, 1.469, -1.897], [1.519, 4.288, -1.087], [1.519, 10.096, -1.087], [4.557, 4.288, -1.087], [4.557, 10.096, -1.087], [3.038, 3.079, -1.02], [3.038, 8.886, -1.02], [0.0, 3.079, -1.02], [0.0, 8.886, -1.02], [3.038, 5.69, -0.913], [3.038, 11.498, -0.913], [0.0, 5.69, -0.913], [0.0, 11.498, -0.913], [1.519, 4.504, 0.913], [1.519, 10.312, 0.913], [4.557, 4.504, 0.913], [4.557, 10.312, 0.913], [1.519, 7.116, 1.02], [1.519, 1.308, 1.02], [4.557, 7.116, 1.02], [4.557, 1.308, 1.02], [3.038, 5.907, 1.087], [3.038, 0.099, 1.087], [0.0, 5.907, 1.087], [0.0, 0.099, 1.087], [1.519, 2.918, 1.897], [1.519, 8.726, 1.897], [4.557, 2.918, 1.897], [4.557, 8.726, 1.897], [3.038, 2.961, 2.931], [3.038, 8.769, 2.931], [0.0, 2.961, 2.931], [0.0, 8.769, 2.931], [3.038, 5.772, 3.02], [3.038, 11.58, 3.02], [0.0, 5.772, 3.02], [0.0, 11.58, 3.02], [4.557, 5.814, 4.054], [4.557, 0.006, 4.054], [1.519, 5.814, 4.054], [1.519, 0.006, 4.054], [3.038, 2.826, 4.864], [3.038, 8.634, 4.864], [0.0, 2.826, 4.864], [0.0, 8.634, 4.864], [4.557, 1.616, 4.931], [4.557, 7.424, 4.931], [1.519, 1.616, 4.931], [1.519, 7.424, 4.931], [4.555, 4.228, 5.039], [4.56, 10.036, 5.037], [1.519, 4.228, 5.038], [1.52, 10.035, 5.036], [3.037, 8.862, 6.863], [0.003, 3.055, 6.864], [3.041, 3.055, 6.879], [6.075, 8.862, 6.877], [0.012, 11.476, 6.948], [3.029, 5.668, 6.953], [3.048, 11.491, 6.947], [6.069, 5.684, 6.95], [1.508, 4.466, 7.029], [1.533, 10.272, 7.026], [4.561, 10.275, 7.028], [4.556, 4.467, 7.032], [3.014, 7.273, 7.836], [0.027, 1.465, 7.833], [3.05, 1.468, 7.859], [6.066, 7.277, 7.861], [4.527, 7.289, 8.882], [4.591, 1.48, 8.88], [1.514, 7.293, 8.901], [1.526, 1.481, 8.899], [1.492, 4.371, 8.957], [1.551, 10.175, 8.952], [4.551, 10.189, 8.958], [4.57, 4.379, 8.965], [3.027, 4.376, 9.968], [0.015, 10.18, 9.96], [6.074, 4.436, 10.028], [3.047, 10.239, 10.024], [4.551, 7.345, 10.796], [4.555, 1.523, 10.789], [1.483, 7.365, 10.845], [1.575, 1.531, 10.844], [3.061, 2.788, 10.877], [6.054, 8.601, 10.879], [0.067, 0.096, 11.004], [2.981, 5.916, 10.998], [3.034, 8.677, 11.027], [0.021, 2.86, 11.021], [6.048, 5.992, 11.033], [3.07, 0.18, 11.019], [4.393, 7.254, 12.719], [4.738, 1.441, 12.7], [1.596, 7.325, 12.797], [1.467, 1.488, 12.817], [3.183, 8.756, 13.566], [5.993, 2.957, 13.454], [2.916, 5.694, 13.352], [0.154, 11.494, 13.349], [4.546, 10.387, 13.576], [4.601, 4.556, 13.471], [1.195, 4.592, 13.492], [1.885, 10.418, 13.584], [3.184, 0.54, 13.707], [5.996, 6.307, 13.607], [4.909, 7.39, 15.859], [5.26, 1.629, 15.808], [2.063, 1.805, 15.893], [2.015, 7.352, 15.766], [4.903, 10.228, 15.865], [4.195, 4.353, 15.784], [1.158, 4.481, 15.856], [1.837, 10.322, 15.913], [3.632, 0.368, 17.823], [5.313, 5.906, 17.984], [0.562, 0.356, 17.863], [2.353, 5.942, 17.984], [3.599, 8.596, 18.18], [5.311, 2.883, 18.516], [0.569, 8.51, 18.167], [2.294, 2.901, 18.553], [3.786, 4.916, 20.256], [5.179, 10.592, 19.959], [0.745, 4.904, 20.224], [2.135, 10.621, 19.954], [3.761, 1.524, 20.608], [5.267, 7.45, 20.543], [0.703, 1.527, 20.612], [2.162, 7.458, 20.528], [3.721, 9.099, 22.341], [5.271, 3.357, 22.421], [0.688, 9.141, 22.499], [2.238, 3.372, 22.403], [3.748, 5.988, 23.153], [5.277, 0.079, 22.905], [0.697, 5.979, 23.09], [2.23, 0.065, 22.894], [3.693, 1.894, 24.633], [5.303, 7.752, 24.962], [0.81, 1.891, 24.634], [2.161, 7.771, 24.942], [3.727, 10.296, 25.198], [5.316, 4.497, 25.366], [0.66, 10.396, 25.464], [2.211, 4.447, 25.423]]}}, {"contact_face": "(101)", "contact_strains_percent": [-6.8, -6.8], "area_angstrom2": 70.6, "formula": "Ag16Ga71O112Zr39", "electron_barrier_eV": -0.09, "hole_barrier_eV": 4.28, "interface_energy_J_per_m2": -4.53, "k_mesh": [4, 2, 1], "largest_force_eV_per_angstrom": 0.099, "relaxation_settled": true, "thickest_mixed_layer_angstrom": 3.0, "contact_atoms": 55, "contact_atoms_over_3.6_angstrom_from_the_semiconductors": 21, "structure_from_the_learned_potential": {"lattice_angstrom": [[6.077, 0.0, 0.0], [0.0, 11.616, 0.0], [2.077, -0.049, 43.792]], "species": ["Ag", "Ag", "Ag", "Ag", "Zr", "Zr", "Ga", "Ga", "Zr", "Zr", "Ga", "Ga", "Zr", "Zr", "O", "O", "O", "O", "Zr", "Zr", "Zr", "Zr", "O", "O", "O", "O", "O", "O", "O", "O", "O", "O", "O", "O", "Ga", "Ga", "Ga", "Ga", "Ga", "Ga", "Ga", "Ga", "O", "O", "O", "O", "O", "O", "O", "O", "Ga", "Ga", "Ga", "Ga", "Ga", "Ga", "Ga", "Ga", "O", "O", "O", "O", "O", "O", "O", "O", "O", "O", "O", "O", "O", "O", "O", "O", "Ga", "Ga", "Ga", "Ga", "Ga", "Ga", "Ga", "Ga", "O", "O", "O", "O", "O", "O", "O", "O", "Ga", "Ga", "Ga", "Ga", "Ga", "Ga", "Ga", "Ga", "O", "O", "O", "O", "O", "O", "O", "O", "O", "O", "O", "O", "O", "O", "O", "O", "Ga", "Ga", "Ga", "Ga", "Ga", "Ga", "Ga", "Ga", "O", "O", "O", "O", "O", "O", "O", "O", "Ga", "Ga", "Ga", "Ga", "Ga", "Ga", "Ga", "Ga", "O", "O", "O", "O", "O", "O", "O", "O", "O", "O", "O", "O", "O", "O", "O", "O", "Ga", "Ga", "Ga", "Ga", "Ga", "Ga", "Ga", "Ga", "O", "O", "O", "O", "O", "O", "O", "O", "Ga", "Ga", "Ga", "Ga", "Ga", "Ga", "Ga", "Ga", "O", "O", "O", "O", "O", "O", "O", "O", "O", "O", "O", "O", "O", "O", "Zr", "Zr", "O", "O", "Zr", "Zr", "Zr", "Zr", "Ga", "Ga", "Ag", "Ag", "Ga", "Ag", "Ag", "Zr", "Zr", "Zr", "Zr", "Zr", "Zr", "Zr", "Ag", "Ag", "Ag", "Ag", "Zr", "Zr", "Zr", "Zr", "Zr", "Zr", "Zr", "Zr", "Ag", "Ag", "Ag", "Ag", "Zr", "Zr", "Zr", "Zr", "Zr", "Zr", "Zr", "Zr"], "cartesian_positions_angstrom": [[2.272, 7.195, -18.043], [5.309, 7.135, -18.104], [1.061, 1.505, -17.976], [4.046, 1.621, -17.922], [5.807, 11.649, -15.918], [0.326, 5.71, -15.928], [1.74, 3.189, -16.129], [5.551, 8.641, -15.955], [2.772, 11.747, -15.862], [3.339, 5.792, -15.828], [4.84, 3.144, -15.763], [2.404, 8.806, -15.816], [4.508, 1.488, -13.431], [1.54, 7.324, -13.508], [0.287, 5.673, -13.538], [5.786, 11.482, -13.536], [3.081, -0.034, -13.517], [2.966, 5.75, -13.487], [1.594, 3.992, -13.515], [4.449, 9.792, -13.628], [4.642, 4.619, -13.243], [1.432, 10.369, -13.363], [6.0, 2.956, -12.819], [0.072, 8.764, -12.866], [3.216, 3.008, -12.77], [2.881, 8.789, -12.767], [4.545, 10.04, -11.152], [1.55, 4.234, -11.108], [4.575, 1.535, -11.088], [1.509, 7.343, -11.123], [1.468, 10.133, -11.089], [4.595, 4.305, -11.016], [1.539, 1.627, -10.958], [4.551, 7.42, -10.981], [0.042, 2.859, -10.812], [6.043, 8.682, -10.863], [3.038, 2.861, -10.787], [3.048, 8.671, -10.831], [4.559, -0.048, -10.066], [1.526, 5.793, -10.068], [1.515, 0.041, -10.006], [4.573, 5.871, -9.973], [3.02, 5.852, -9.018], [3.058, 0.028, -9.026], [6.054, 0.033, -9.021], [0.04, 5.848, -9.006], [6.076, 8.727, -8.956], [0.006, 2.918, -8.918], [3.064, 2.912, -8.91], [3.014, 8.721, -8.946], [1.531, 2.927, -7.848], [4.55, 8.733, -7.878], [1.503, 8.732, -7.863], [4.576, 2.924, -7.833], [3.036, 5.752, -7.044], [3.039, 11.555, -7.048], [0.014, 5.758, -7.039], [6.07, 11.554, -7.047], [1.515, 10.351, -7.034], [4.569, 4.554, -7.026], [1.524, 4.537, -7.005], [4.553, 10.342, -7.028], [1.521, 1.338, -6.918], [4.554, 7.154, -6.927], [1.525, 7.157, -6.904], [4.563, 1.337, -6.899], [-0.002, 5.961, -5.079], [0.0, 0.15, -5.083], [3.043, 5.96, -5.083], [3.036, 0.15, -5.082], [0.0, 8.578, -4.931], [0.0, 2.77, -4.931], [3.038, 8.578, -4.931], [3.038, 2.77, -4.931], [1.519, 7.369, -4.864], [1.519, 1.561, -4.864], [4.557, 7.369, -4.864], [4.557, 1.561, -4.864], [0.0, 4.38, -4.054], [0.0, 10.188, -4.054], [3.038, 4.38, -4.054], [3.038, 10.188, -4.054], [1.519, 4.423, -3.02], [1.519, 10.231, -3.02], [4.557, 4.423, -3.02], [4.557, 10.231, -3.02], [1.519, 7.234, -2.931], [1.519, 1.426, -2.931], [4.557, 7.234, -2.931], [4.557, 1.426, -2.931], [3.038, 7.276, -1.897], [3.038, 1.469, -1.897], [0.0, 7.276, -1.897], [0.0, 1.469, -1.897], [1.519, 4.288, -1.087], [1.519, 10.096, -1.087], [4.557, 4.288, -1.087], [4.557, 10.096, -1.087], [3.038, 3.079, -1.02], [3.038, 8.886, -1.02], [0.0, 3.079, -1.02], [0.0, 8.886, -1.02], [3.038, 5.69, -0.913], [3.038, 11.498, -0.913], [0.0, 5.69, -0.913], [0.0, 11.498, -0.913], [1.519, 4.504, 0.913], [1.519, 10.312, 0.913], [4.557, 4.504, 0.913], [4.557, 10.312, 0.913], [1.519, 7.116, 1.02], [1.519, 1.308, 1.02], [4.557, 7.116, 1.02], [4.557, 1.308, 1.02], [3.038, 5.907, 1.087], [3.038, 0.099, 1.087], [0.0, 5.907, 1.087], [0.0, 0.099, 1.087], [1.519, 2.918, 1.897], [1.519, 8.726, 1.897], [4.557, 2.918, 1.897], [4.557, 8.726, 1.897], [3.038, 2.961, 2.931], [3.038, 8.769, 2.931], [0.0, 2.961, 2.931], [0.0, 8.769, 2.931], [3.038, 5.772, 3.02], [3.038, 11.58, 3.02], [0.0, 5.772, 3.02], [0.0, 11.58, 3.02], [4.557, 5.814, 4.054], [4.557, 0.006, 4.054], [1.519, 5.814, 4.054], [1.519, 0.006, 4.054], [3.038, 2.826, 4.864], [3.038, 8.634, 4.864], [0.0, 2.826, 4.864], [0.0, 8.634, 4.864], [4.557, 1.616, 4.931], [4.557, 7.424, 4.931], [1.519, 1.616, 4.931], [1.519, 7.424, 4.931], [4.56, 4.239, 5.09], [4.556, 10.042, 5.08], [1.514, 4.235, 5.081], [1.523, 10.042, 5.082], [6.084, 8.854, 6.906], [3.036, 3.033, 6.899], [3.036, 8.852, 6.929], [6.079, 3.042, 6.928], [6.086, 11.454, 6.999], [3.03, 5.647, 7.025], [3.04, 11.448, 7.019], [-0.002, 5.62, 7.065], [4.566, 10.248, 7.044], [1.52, 10.242, 7.05], [4.542, 4.436, 7.051], [1.525, 4.431, 7.043], [-0.009, 7.264, 7.846], [3.032, 7.263, 7.862], [3.029, 1.455, 7.84], [0.022, 1.444, 7.842], [4.559, 7.291, 8.912], [1.5, 7.296, 8.911], [1.531, 1.446, 8.948], [4.558, 1.451, 8.881], [4.592, 10.187, 9.024], [1.5, 10.21, 9.055], [4.51, 4.287, 9.029], [1.553, 4.282, 9.027], [3.056, 10.161, 10.0], [-0.006, 4.308, 9.961], [6.074, 10.222, 10.104], [3.031, 4.39, 10.109], [4.531, 7.382, 10.8], [1.519, 7.374, 10.803], [1.491, 1.504, 10.843], [4.586, 1.49, 10.742], [3.02, 8.608, 10.978], [6.036, 5.888, 10.962], [6.048, 2.742, 10.991], [3.027, 6.019, 11.034], [0.002, 8.629, 11.058], [3.076, 2.713, 11.076], [3.141, 0.084, 11.115], [6.051, 0.189, 11.161], [4.681, 7.192, 12.774], [1.33, 7.189, 12.783], [1.667, 4.414, 12.844], [4.269, 4.39, 12.898], [1.676, 1.274, 12.875], [4.375, 1.353, 13.475], [6.002, 5.372, 13.077], [3.081, 11.188, 13.314], [4.821, 10.207, 13.134], [1.34, 10.166, 13.253], [2.991, 6.056, 13.372], [2.905, 2.9, 13.433], [6.056, 8.57, 13.633], [6.124, 0.218, 13.603], [4.748, 6.41, 15.531], [1.194, 6.285, 15.578], [1.52, 10.511, 15.978], [4.522, 10.347, 15.943], [-0.043, 4.012, 16.082], [3.025, 4.313, 16.055], [1.428, 1.788, 16.036], [2.985, 7.95, 16.906], [4.421, 1.714, 16.032], [-0.018, 8.195, 17.169], [4.569, 5.604, 18.311], [2.999, 11.595, 18.231], [1.483, 5.599, 18.33], [-0.063, 11.614, 18.227], [4.457, 9.257, 19.208], [3.022, 2.975, 18.588], [1.544, 9.291, 19.235], [-0.017, 2.976, 18.612], [4.522, 1.353, 20.632], [3.004, 7.118, 20.566], [1.483, 1.304, 20.647], [-0.031, 7.136, 20.592], [4.508, 4.494, 21.214], [3.018, 10.4, 21.526], [1.469, 4.474, 21.186], [-0.038, 10.396, 21.475], [4.512, 8.6, 23.239], [2.996, 2.737, 23.019], [1.45, 8.603, 23.225], [0.021, 2.754, 23.035], [4.575, 0.279, 23.728], [2.936, 6.06, 23.454], [1.509, 0.269, 23.765], [-0.083, 6.045, 23.448], [4.509, 4.089, 25.087], [3.034, 9.766, 25.499], [1.502, 3.994, 25.276], [-0.006, 9.779, 25.527]]}, "structure_relaxed_in_r2scan": {"lattice_angstrom": [[6.077, 0.0, 0.0], [0.0, 11.616, 0.0], [1.99, 0.205, 43.778]], "species": ["Ag", "Ag", "Ag", "Ag", "Zr", "Zr", "Ga", "Ga", "Zr", "Zr", "Ga", "Ga", "Zr", "Zr", "O", "O", "O", "O", "Zr", "Zr", "Zr", "Zr", "O", "O", "O", "O", "O", "O", "O", "O", "O", "O", "O", "O", "Ga", "Ga", "Ga", "Ga", "Ga", "Ga", "Ga", "Ga", "O", "O", "O", "O", "O", "O", "O", "O", "Ga", "Ga", "Ga", "Ga", "Ga", "Ga", "Ga", "Ga", "O", "O", "O", "O", "O", "O", "O", "O", "O", "O", "O", "O", "O", "O", "O", "O", "Ga", "Ga", "Ga", "Ga", "Ga", "Ga", "Ga", "Ga", "O", "O", "O", "O", "O", "O", "O", "O", "Ga", "Ga", "Ga", "Ga", "Ga", "Ga", "Ga", "Ga", "O", "O", "O", "O", "O", "O", "O", "O", "O", "O", "O", "O", "O", "O", "O", "O", "Ga", "Ga", "Ga", "Ga", "Ga", "Ga", "Ga", "Ga", "O", "O", "O", "O", "O", "O", "O", "O", "Ga", "Ga", "Ga", "Ga", "Ga", "Ga", "Ga", "Ga", "O", "O", "O", "O", "O", "O", "O", "O", "O", "O", "O", "O", "O", "O", "O", "O", "Ga", "Ga", "Ga", "Ga", "Ga", "Ga", "Ga", "Ga", "O", "O", "O", "O", "O", "O", "O", "O", "Ga", "Ga", "Ga", "Ga", "Ga", "Ga", "Ga", "Ga", "O", "O", "O", "O", "O", "O", "O", "O", "O", "O", "O", "O", "O", "O", "Zr", "Zr", "O", "O", "Zr", "Zr", "Zr", "Zr", "Ga", "Ga", "Ag", "Ag", "Ga", "Ag", "Ag", "Zr", "Zr", "Zr", "Zr", "Zr", "Zr", "Zr", "Ag", "Ag", "Ag", "Ag", "Zr", "Zr", "Zr", "Zr", "Zr", "Zr", "Zr", "Zr", "Ag", "Ag", "Ag", "Ag", "Zr", "Zr", "Zr", "Zr", "Zr", "Zr", "Zr", "Zr"], "cartesian_positions_angstrom": [[2.301, 7.214, -18.037], [5.351, 7.169, -18.066], [1.088, 1.413, -18.093], [4.115, 1.468, -18.001], [5.845, 11.645, -15.904], [0.298, 5.73, -15.851], [0.996, 2.975, -16.041], [5.747, 8.676, -15.892], [2.776, 11.857, -15.803], [3.347, 5.977, -15.756], [4.199, 3.217, -15.817], [2.348, 8.916, -15.795], [4.509, 1.504, -13.486], [1.534, 7.319, -13.519], [0.339, 5.603, -13.512], [5.756, 11.458, -13.574], [3.077, -0.06, -13.539], [2.993, 5.719, -13.496], [1.65, 3.914, -13.614], [4.414, 9.753, -13.735], [4.668, 4.601, -13.273], [1.401, 10.363, -13.402], [6.016, 2.946, -12.798], [0.036, 8.77, -12.825], [3.23, 2.984, -12.692], [2.866, 8.792, -12.748], [4.521, 10.055, -11.028], [1.55, 4.236, -11.016], [4.582, 1.558, -11.009], [1.492, 7.366, -11.045], [1.466, 10.127, -11.007], [4.613, 4.312, -10.956], [1.543, 1.631, -10.869], [4.535, 7.437, -10.89], [0.051, 2.879, -10.826], [6.021, 8.706, -10.869], [3.042, 2.883, -10.776], [3.032, 8.704, -10.83], [4.554, -0.016, -10.021], [1.522, 5.807, -10.037], [1.508, 0.04, -9.968], [4.568, 5.87, -9.949], [3.019, 5.846, -8.958], [3.048, 0.035, -8.959], [6.052, 0.038, -8.951], [0.033, 5.855, -8.95], [6.069, 8.73, -8.912], [0.006, 2.921, -8.885], [3.07, 2.922, -8.868], [3.005, 8.728, -8.901], [1.53, 2.929, -7.849], [4.542, 8.736, -7.875], [1.494, 8.738, -7.852], [4.582, 2.932, -7.825], [3.037, 5.741, -7.032], [3.035, 11.541, -7.032], [0.012, 5.742, -7.028], [6.065, 11.542, -7.029], [1.509, 10.337, -6.95], [4.566, 4.539, -6.945], [1.526, 4.522, -6.938], [4.548, 10.326, -6.949], [1.521, 1.341, -6.87], [4.554, 7.154, -6.879], [1.515, 7.154, -6.863], [4.559, 1.34, -6.858], [-0.001, 5.97, -5.034], [-0.0, 0.16, -5.033], [3.041, 5.969, -5.035], [3.036, 0.16, -5.035], [0.0, 8.578, -4.931], [0.0, 2.77, -4.931], [3.038, 8.578, -4.931], [3.038, 2.77, -4.931], [1.519, 7.369, -4.864], [1.519, 1.561, -4.864], [4.557, 7.369, -4.864], [4.557, 1.561, -4.864], [0.0, 4.38, -4.054], [0.0, 10.188, -4.054], [3.038, 4.38, -4.054], [3.038, 10.188, -4.054], [1.519, 4.423, -3.02], [1.519, 10.231, -3.02], [4.557, 4.423, -3.02], [4.557, 10.231, -3.02], [1.519, 7.234, -2.931], [1.519, 1.426, -2.931], [4.557, 7.234, -2.931], [4.557, 1.426, -2.931], [3.038, 7.276, -1.897], [3.038, 1.469, -1.897], [0.0, 7.276, -1.897], [0.0, 1.469, -1.897], [1.519, 4.288, -1.087], [1.519, 10.096, -1.087], [4.557, 4.288, -1.087], [4.557, 10.096, -1.087], [3.038, 3.079, -1.02], [3.038, 8.886, -1.02], [0.0, 3.079, -1.02], [0.0, 8.886, -1.02], [3.038, 5.69, -0.913], [3.038, 11.498, -0.913], [0.0, 5.69, -0.913], [0.0, 11.498, -0.913], [1.519, 4.504, 0.913], [1.519, 10.312, 0.913], [4.557, 4.504, 0.913], [4.557, 10.312, 0.913], [1.519, 7.116, 1.02], [1.519, 1.308, 1.02], [4.557, 7.116, 1.02], [4.557, 1.308, 1.02], [3.038, 5.907, 1.087], [3.038, 0.099, 1.087], [0.0, 5.907, 1.087], [0.0, 0.099, 1.087], [1.519, 2.918, 1.897], [1.519, 8.726, 1.897], [4.557, 2.918, 1.897], [4.557, 8.726, 1.897], [3.038, 2.961, 2.931], [3.038, 8.769, 2.931], [0.0, 2.961, 2.931], [0.0, 8.769, 2.931], [3.038, 5.772, 3.02], [3.038, 11.58, 3.02], [0.0, 5.772, 3.02], [0.0, 11.58, 3.02], [4.557, 5.814, 4.054], [4.557, 0.006, 4.054], [1.519, 5.814, 4.054], [1.519, 0.006, 4.054], [3.038, 2.826, 4.864], [3.038, 8.634, 4.864], [0.0, 2.826, 4.864], [0.0, 8.634, 4.864], [4.557, 1.616, 4.931], [4.557, 7.424, 4.931], [1.519, 1.616, 4.931], [1.519, 7.424, 4.931], [4.563, 4.226, 5.046], [4.556, 10.031, 5.033], [1.512, 4.228, 5.042], [1.523, 10.029, 5.032], [6.08, 8.85, 6.865], [3.028, 3.036, 6.86], [3.036, 8.859, 6.872], [6.088, 3.042, 6.877], [6.092, 11.472, 6.922], [3.034, 5.66, 6.959], [3.035, 11.458, 6.928], [-0.004, 5.636, 6.988], [4.569, 10.263, 7.023], [1.519, 10.249, 7.033], [4.543, 4.444, 7.052], [1.526, 4.446, 7.053], [-0.01, 7.261, 7.844], [3.031, 7.263, 7.848], [3.017, 1.444, 7.812], [0.033, 1.443, 7.827], [4.552, 7.283, 8.87], [1.507, 7.285, 8.87], [1.535, 1.438, 8.911], [4.554, 1.444, 8.81], [4.586, 10.196, 8.95], [1.514, 10.217, 8.979], [4.513, 4.296, 8.986], [1.558, 4.297, 9.0], [3.06, 10.164, 9.97], [-0.006, 4.305, 9.962], [6.078, 10.206, 10.042], [3.042, 4.366, 10.112], [4.54, 7.354, 10.807], [1.516, 7.364, 10.8], [1.478, 1.458, 10.871], [4.587, 1.455, 10.682], [3.037, 8.592, 10.882], [6.051, 5.892, 10.91], [6.042, 2.71, 10.905], [3.014, 6.007, 10.976], [-0.01, 8.6, 10.914], [3.077, 2.677, 11.002], [3.151, 0.078, 11.063], [6.038, 0.176, 11.02], [4.691, 7.207, 12.739], [1.342, 7.205, 12.728], [1.647, 4.387, 12.831], [4.278, 4.364, 12.842], [1.645, 1.281, 12.835], [4.352, 1.314, 13.602], [5.997, 5.401, 13.099], [3.094, 11.134, 13.341], [4.871, 10.233, 13.156], [1.372, 10.157, 13.156], [2.983, 6.015, 13.375], [2.925, 2.894, 13.414], [6.101, 8.593, 13.667], [6.158, 0.217, 13.773], [4.72, 6.382, 15.502], [1.18, 6.302, 15.542], [1.524, 10.594, 16.085], [4.526, 10.441, 16.039], [-0.094, 4.068, 16.147], [2.977, 4.374, 16.036], [1.374, 1.891, 16.134], [2.972, 8.044, 16.768], [4.343, 1.785, 16.003], [-0.033, 8.243, 17.073], [4.518, 5.744, 18.336], [2.987, 11.722, 18.38], [1.478, 5.725, 18.347], [-0.111, 11.78, 18.32], [4.421, 9.246, 19.074], [2.97, 3.097, 18.594], [1.542, 9.276, 19.09], [-0.07, 3.122, 18.682], [4.49, 1.511, 20.666], [2.986, 7.266, 20.652], [1.443, 1.473, 20.692], [-0.046, 7.254, 20.656], [4.481, 4.67, 21.222], [2.975, 10.511, 21.438], [1.45, 4.658, 21.229], [-0.066, 10.508, 21.353], [4.507, 8.783, 23.213], [2.997, 2.953, 23.102], [1.402, 8.794, 23.222], [-0.068, 2.953, 23.101], [4.547, 0.388, 23.612], [2.904, 6.216, 23.53], [1.477, 0.396, 23.628], [-0.138, 6.198, 23.534], [4.466, 4.226, 25.37], [3.02, 10.058, 25.471], [1.431, 4.203, 25.318], [-0.017, 10.006, 25.657]]}}], "notes_on_the_results": {"notes": ["in cells 1 and 2 one or more of the contact's atoms have at least four O neighbours, as in their oxide, which the mixed layer's thickness can miss; the barrier is that of this reacted interface", "at electron barriers under 0.31 eV the Fermi level is inside r²SCAN's own conduction band, whose electrons may hold the barrier up", "in all of its cells the two crystals have mixed, so the interface isn't abrupt: the barrier there is that of the mixed layer found, and not of the contact's own crystal and face, and the interface energy includes the heat of that reaction, as far as this thin cell and short search let it go", "the search could add or remove atoms at the chemical potentials given, as if from a reservoir, and the interface energy includes what that gained; had the two crystals been their only source, with pure elements left over, the same cells would give −3.41 J/m², or less if those elements reacted in turn", "the valence edge is the highest level on the k-mesh, without spin–orbit coupling, so the gap and the hole barrier may be a little over this method's converged values"]}, "run_times": ["structure search with the learned potential PET-MAD, 2 runs (238 atoms): 1,099 to 1,156 s each on 16 vCPUs (AMD EPYC).", "r²SCAN relaxation, 2 runs (238 atoms): 754 to 1,076 s each on 16 vCPUs (AMD EPYC, Intel Xeon).", "r²SCAN single point (238 atoms): 1,566 s on 16 vCPUs (AMD EPYC).", "r²SCAN single point (238 atoms): 652 s on 16 vCPUs (Intel Xeon)."]}